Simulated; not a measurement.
{"what": "the N 1s, Al 2p and Ga 2p XPS lines at a defect", "defect": "interstitial H", "place": "1.2 Å into the Al₀.₂₅Ga₀.₇₅N from interface 1, the metal face, (0001), of Al₀.₂₅Ga₀.₇₅N under Si₃N₄", "stack": "Si₃N₄ on the polar faces of Al₀.₂₅Ga₀.₇₅N", "series": ["XPS lines: interstitial H in a stack of Si₃N₄ on the polar faces of Al₀.₂₅Ga₀.₇₅N, by its depth at interface 1, the metal face, (0001), of Al₀.₂₅Ga₀.₇₅N under Si₃N₄"], "model": "The clean cell has 292 atoms and is 11.5 × 11.5 Å in the plane. It repeats 12 Å of Al₀.₂₅Ga₀.₇₅N and 11 Å of amorphous Si₃N₄, with no vacuum. In the plane the Al₀.₂₅Ga₀.₇₅N has r²SCAN's lattice constant of GaN (a = 3.184 Å). About a quarter of each plane's cations are Al, at random, but its band edges are an ordered alloy's. The film is one small network of about 3.0 g/cm³, which stands in for the glass. 10% of its atoms are H, which its band edges and permittivity leave out. Interface 1 has ten Ga–N and three Al–N bonds to the film. Interface 2 has seven N–Si bonds to the film, with three threefold N atoms left unbonded to it. Both faces' bonding was chosen by counting electrons, to fill every bond and to offset the crystal's polarisation. In r²SCAN the highest filled level, which lies mostly on N in the film, is 0.5 eV over the channel's valence edge. The cell has one twofold N atom, five fourfold N atoms and one fivefold Si atom. The cell has the bonds of a model of Si₃N₄ on the polar faces of GaN. That is one of 48 networks that were annealed by switching bonds under a model of springs, with 21 H atoms on chosen sorts of site. The learned potential PET-MAD relaxed the lowest, and r²SCAN chose among eight for a low energy, a clean gap, a small field in the channel and a usual density. The cell was aged until 47 anneals and pushes with PET-MAD proposed nothing that r²SCAN put 0.01 eV lower. r²SCAN then relaxed its atoms and its period. A real interface has many local structures, and this is only one.", "method": "XPS binding energies by ΔSCF in VASP 6.6.1, with plane waves to 420 eV and PAW potentials, in the screened hybrid HSE06, the meta-GGA r²SCAN and the GGA PBEsol, each self-consistent. A binding energy is the total energy with one core electron taken from one atom, less the ground state's, with the atoms held. The valence electrons relax about the hole. The hole is spherical and has no spin, and the other core electrons are frozen, so there are no multiplets, spin–orbit splittings, satellites or widths. The structures were relaxed beforehand in our DFT code's HSE06. The runs have the one k-point (¼, ¼, ¼). The electron leaves the cell, and the hole's periodic images are removed by this study's own solution of Komsa and Pasquarello's model, with the layers' calculated optical permittivities. That leaves a lone hole at its nearest interface, with the thick layer on each side going on for ever, and with any layer of under 8.5 Å between them as it is. No layer has free carriers. The defect has the lowest form that a search found near its site, from starts that were built by rule or proposed by learned potentials. It's named as it was built, and its bonds show what it became. Only a few of the added and near atoms have a hole. Most near ones were picked for a bond to an added atom or for the largest change of their potential in our DFT code, so they aren't typical. Each charge has the spin that a search for lower electronic states found in our DFT code, and keeps it with the hole. Of the charges that stayed at the defect, those given are up to three that HSE06 has lowest as the Fermi level crosses the gap of Al₀.₂₅Ga₀.₇₅N, with the one at its top, and the neutral one of a bare O vacancy. None under −4 was tried, and those over +4 only for some impurities and added protons. The defect's own images are removed by that model too, with static permittivities, and its cell is lined up with the clean stack at the far atoms. The PAW files are Al_GW, Ga_d, H, N and Si_GW. VASP's warning from BRMIX comes once, as a charged cell's run starts from neutral atoms' densities, and is harmless there. Where mixing didn't settle, a run went on by direct minimisation, and any error from FEXCP is that first try's.", "known_errors": "Against measurements, this study's HSE06 values (r²SCAN's at metals) were off on average by 0.32 eV (28.4%) in 55 shifts of atoms at interfaces or defects (with the right sign in 50 of the 51 of 0.3 eV or more), 0.33 eV (12.1%) in 16 shifts between layers (with the right sign in 16 of the 16 of 0.3 eV or more) and 0.42 eV (42% of a typical shift of 1 eV) in 38 lines counted from another element's or from a metal's Fermi level. Our marks are 25% with nine right signs in ten for each of the first two groups, and 0.5 eV for the third. By those, the first misses. Without GeO₂'s values, whose miss led us to change Ge's PAW file, the first group was 0.29 eV (26.6%) off, and the first misses. 49 more measured values have no calculated one. A measured peak's assignment to a bonding is itself often inferred, and some were measured on another shell, as Ga's and Ge's 3d. Of the shifts in the first two groups, Ga's 6 were 0.39 eV (55%) off, too small. As a test of the frozen core, HSE06's shifts between gas molecules were set against all-electron ΔSCF in PySCF: N 1s was, on average over 5 shifts, 0.07 eV (2%) off; Al 2p was, on average over 2 shifts, 0.15 eV (12%) off; Ga 2p was, on average over 2 shifts, 0.08 eV (5%) too large. In r²SCAN, a cell of twice the area moved six shifts in three clean stacks by up to 0.04 eV (4% of a shift of 1 eV), and a 4 × 4 mesh of k-points by up to 0.01. A shift between two layers includes this model's interface dipole. Its error can only be judged from the band offsets, which have the functional's own error too. In our DFT code's HSE06 its barrier for holes from Al₀.₂₅Ga₀.₇₅N into amorphous Si₃N₄, at its (0001) face, is 0.83 eV (19% of the latter layer's calculated gap) under one laboratory's measurement. Over this study's defects the size checks average 0.02, 0.03 and 0.07 eV at charges 0, ±1 and ±2 (about 9, 3 and 6% of the initial-state changes), though far-reaching forms have none. At ±3 and ±4, where few have one, the correction for the defect's images averages 0.4 eV (25%). No higher charge has one, so those are the least sure. ", "conventions": "A shift is positive where the binding energy is higher, and counts from a layer's mean line in the clean stack: N 1s, Al 2p and Ga 2p from that of the Al₀.₂₅Ga₀.₇₅N. A mean line is that of the layer's regular inner atoms, with their mean initial state and the mean screening of up to three of them. A shift's initial-state part is that of the core's Kohn–Sham level in the ground state, and its final-state part is the rest, which comes from how the hole is screened. Each binding energy is calculated as a difference from the same line in a gas, and put on an absolute scale by the measured N 1s at 405.56 eV in NH₃ (as given in Huang, J. Chem. Theory Comput., 20, 7990, 2024) and Al 2p at 79.33 eV in Al(C₅H₇O₂)₃ (as given in Schaaf, Lawrence Berkeley Laboratory preprint LBL-4176, 1975, on an old scale that is probably about 0.2 eV low). A shift uses no measured value. The valence edge of Al₀.₂₅Ga₀.₇₅N is its bulk's, at the layer's middle in the clean stack, in each functional's own bands, and a crystal's includes spin–orbit coupling. Its distance from this cell's last filled level is our DFT code's, with r²SCAN's for PBEsol. A measurement from the Fermi level is higher by that level's height over the edge. An IAO charge is an atom's charge in our DFT code's intrinsic atomic orbitals, in HSE06, without the hole. Atoms keep their numbers in the clean stack. A depth counts from the plane that divides two layers, which an interface's own atoms can lie on either side of. Interface 1 is the metal face, (0001), of Al₀.₂₅Ga₀.₇₅N under Si₃N₄. Interface 2 is the N face, (000-1), of Al₀.₂₅Ga₀.₇₅N under Si₃N₄. Added atoms follow the last. A change is an atom's binding energy with the defect, less its own in the clean stack. Places in Å count from the defect's centre, with z across the layers. A size check is what a cell of twice the area, relaxed again, would add to a line's initial-state part, going by the potential at that atom in our DFT code's HSE06. The values don't include it.", "mean_lines_of_the_clean_stack": [{"line": "Al 2p", "layer": "Al₀.₂₅Ga₀.₇₅N", "inner_atoms": 12, "of_which_a_hole_counts_in_the_mean": 1, "shift_eV": "the zero", "Al 2p binding energy from the valence edge of Al₀.₂₅Ga₀.₇₅N, eV": {"HSE06": 71.43, "r²SCAN": 71.99, "PBEsol": 72.27}, "standard_deviation_of_their_initial_state_shifts_in_PBEsol_eV": 0.06, "slope_of_the_layer's_initial_state_shifts_along_z_in_PBEsol_eV_per_nm": -0.14, "part of the line that is screening by the other layers, in the continuum model, eV": 0.01}, {"line": "Ga 2p", "layer": "Al₀.₂₅Ga₀.₇₅N", "inner_atoms": 33, "of_which_a_hole_counts_in_the_mean": 1, "shift_eV": "the zero", "Ga 2p binding energy from the valence edge of Al₀.₂₅Ga₀.₇₅N, less that of gaseous GaCl₃ from the vacuum, eV": {"HSE06": -11.27, "r²SCAN": -10.68, "PBEsol": -10.37}, "standard_deviation_of_their_initial_state_shifts_in_PBEsol_eV": 0.07, "slope_of_the_layer's_initial_state_shifts_along_z_in_PBEsol_eV_per_nm": -0.14, "part of the line that is screening by the other layers, in the continuum model, eV": 0.01}, {"line": "N 1s", "layer": "Al₀.₂₅Ga₀.₇₅N", "inner_atoms": 45, "of_which_a_hole_counts_in_the_mean": 1, "shift_eV": "the zero", "N 1s binding energy from the valence edge of Al₀.₂₅Ga₀.₇₅N, eV": {"HSE06": 395.01, "r²SCAN": 395.48, "PBEsol": 395.91}, "standard_deviation_of_their_initial_state_shifts_in_PBEsol_eV": 0.23, "slope_of_the_layer's_initial_state_shifts_along_z_in_PBEsol_eV_per_nm": -0.14, "part of the line that is screening by the other layers, in the continuum model, eV": 0.01}, {"line": "N 1s", "layer": "amorphous Si₃N₄", "inner_atoms": 38, "of_which_a_hole_counts_in_the_mean": 3, "shift_eV": {"HSE06": 0.16, "r²SCAN": 0.19, "PBEsol": 0.14}, "N 1s binding energy from the valence edge of Al₀.₂₅Ga₀.₇₅N, eV": {"HSE06": 395.16, "r²SCAN": 395.67, "PBEsol": 396.05}, "standard_deviation_of_their_initial_state_shifts_in_PBEsol_eV": 0.32, "slope_of_the_layer's_initial_state_shifts_along_z_in_PBEsol_eV_per_nm": 0.28, "part of the line that is screening by the other layers, in the continuum model, eV": -0.02}], "the_same_atoms_in_the_clean_stack": [{"atom": "N130", "place": "1.4 Å into the Al₀.₂₅Ga₀.₇₅N from interface 1", "bonds_angstrom": {"Al145": 1.888, "Ga115": 1.924, "Ga148": 1.943, "Ga146": 1.971}, "iao_charge": -0.93, "N 1s shift, eV": {"HSE06": -0.17, "r²SCAN": -0.17, "PBEsol": -0.14}, "parts_of_PBEsol's_shift_eV": {"initial_state": -0.2, "final_state": 0.06}}, {"atom": "Al113", "place": "3.3 Å into the Al₀.₂₅Ga₀.₇₅N from interface 1", "bonds_angstrom": {"N128": 1.894, "N95": 1.897, "N101": 1.901, "N98": 1.901}, "iao_charge": 1.08, "Al 2p shift, eV": {"HSE06": -0.08, "r²SCAN": -0.08, "PBEsol": -0.08}, "parts_of_PBEsol's_shift_eV": {"initial_state": -0.06, "final_state": -0.02}}, {"atom": "Ga118", "place": "3.3 Å into the Al₀.₂₅Ga₀.₇₅N from interface 1", "bonds_angstrom": {"N133": 1.909, "N102": 1.949, "N104": 1.952, "N101": 1.959}, "iao_charge": 0.85, "Ga 2p shift, eV": {"HSE06": -0.16, "r²SCAN": -0.16, "PBEsol": -0.14}, "parts_of_PBEsol's_shift_eV": {"initial_state": -0.16, "final_state": 0.02}}], "with_the_defect": [{"charge": "+1", "net_spin_moment_mu_B": 0, "Fermi levels at which our DFT code's HSE06 has it lowest of the charges that stayed at the defect, in eV over the valence edge of Al₀.₂₅Ga₀.₇₅N where that layer comes nearest, in a gap of 3.72 eV": [0.0, 3.02], "place": "1.4 Å into the Al₀.₂₅Ga₀.₇₅N from interface 1", "new_bonds_angstrom": {"N130–H293": 1.01}, "broken_bonds_angstrom": {"N130–Ga146": 2.93}, "atoms_with_a_hole": [{"atom": "N130", "which": "bonded to the added H", "place": "1.5 Å into the Al₀.₂₅Ga₀.₇₅N from interface 1", "bonds_angstrom": {"H293": 1.01, "Al145": 1.899, "Ga148": 1.947, "Ga115": 1.947}, "iao_charge": -0.86, "N 1s shift, eV": {"HSE06": 1.2, "r²SCAN": 1.21, "PBEsol": 1.06}, "parts_of_PBEsol's_shift_eV": {"initial_state": 0.61, "final_state": 0.45}, "change_eV": {"HSE06": 1.38, "r²SCAN": 1.38, "PBEsol": 1.2}, "parts_of_PBEsol's_change_eV": {"initial_state": 0.81, "final_state": 0.39}, "size_check_eV": 0.0}, {"atom": "Al113", "which": "3.3 Å from the defect's centre", "place": "3.3 Å into the Al₀.₂₅Ga₀.₇₅N from interface 1", "bonds_angstrom": {"N95": 1.893, "N101": 1.897, "N98": 1.901, "N128": 1.914}, "iao_charge": 1.09, "Al 2p shift, eV": {"HSE06": 0.36, "r²SCAN": 0.35, "PBEsol": 0.33}, "parts_of_PBEsol's_shift_eV": {"initial_state": 0.35, "final_state": -0.02}, "change_eV": {"HSE06": 0.45, "r²SCAN": 0.43, "PBEsol": 0.41}, "parts_of_PBEsol's_change_eV": {"initial_state": 0.41, "final_state": 0.0}, "size_check_eV": 0.02}, {"atom": "Ga118", "which": "3.0 Å from the defect's centre", "place": "3.3 Å into the Al₀.₂₅Ga₀.₇₅N from interface 1", "bonds_angstrom": {"N133": 1.93, "N102": 1.952, "N101": 1.952, "N104": 1.953}, "iao_charge": 0.85, "Ga 2p shift, eV": {"HSE06": 0.25, "r²SCAN": 0.24, "PBEsol": 0.23}, "parts_of_PBEsol's_shift_eV": {"initial_state": 0.22, "final_state": 0.01}, "change_eV": {"HSE06": 0.41, "r²SCAN": 0.39, "PBEsol": 0.37}, "parts_of_PBEsol's_change_eV": {"initial_state": 0.38, "final_state": -0.01}, "size_check_eV": 0.01}], "near_atoms_angstrom": {"H293": [0.0, 0.0, 0.0], "N130": [0.58, -0.82, -0.12], "Ga146": [-1.46, 0.97, 0.99], "Ga115": [0.47, -0.76, -2.07], "Ga148": [2.28, -0.17, 0.56], "N133": [-0.51, 2.34, -0.01], "Al145": [0.0, -2.48, 0.6], "N128": [-2.72, 0.0, -0.01], "N101": [-0.94, 0.5, -2.53], "N243": [-0.7, 0.77, 2.65], "Si208": [0.39, -0.46, 2.96], "Ga118": [-0.49, 2.31, -1.94], "N123": [2.65, 1.62, -0.03], "N266": [0.15, -2.05, 2.39], "N151": [2.01, 0.18, 2.47], "Ga149": [1.28, 2.86, 0.63], "Al113": [-2.67, 0.01, -1.92]}, "PBEsol's initial-state changes of the near atoms' lines, with no hole, eV": {"N130 1s": 0.81, "Ga146 2p": 1.32, "Ga115 2p": 0.42, "Ga148 2p": 0.45, "N133 1s": 0.62, "Al145 2p": 0.47, "N128 1s": 0.69, "N101 1s": 0.38, "N243 1s": 0.73, "Si208 2p": 0.48, "Ga118 2p": 0.38, "N123 1s": 0.38, "N266 1s": 0.46, "N151 1s": 0.45, "Ga149 2p": 0.42, "Al113 2p": 0.41}}, {"charge": "−1", "net_spin_moment_mu_B": 0, "Fermi levels at which our DFT code's HSE06 has it lowest of the charges that stayed at the defect, in eV over the valence edge of Al₀.₂₅Ga₀.₇₅N where that layer comes nearest, in a gap of 3.72 eV": [3.03, 3.72], "place": "2.6 Å into the Al₀.₂₅Ga₀.₇₅N from interface 1", "new_bonds_angstrom": {"Al113–H293": 1.75, "Al116–H293": 1.79, "Ga118–H293": 1.9}, "atoms_with_a_hole": [{"atom": "N130", "which": "3.9 Å from the defect's centre", "place": "1.4 Å into the Al₀.₂₅Ga₀.₇₅N from interface 1", "bonds_angstrom": {"Al145": 1.887, "Ga115": 1.934, "Ga148": 1.941, "Ga146": 1.983}, "iao_charge": -0.93, "N 1s shift, eV": {"HSE06": -0.51, "r²SCAN": -0.49, "PBEsol": -0.45}, "parts_of_PBEsol's_shift_eV": {"initial_state": -0.49, "final_state": 0.04}, "change_eV": {"HSE06": -0.34, "r²SCAN": -0.33, "PBEsol": -0.3}, "parts_of_PBEsol's_change_eV": {"initial_state": -0.29, "final_state": -0.01}, "size_check_eV": 0.0}, {"atom": "Al113", "which": "bonded to the added H", "place": "3.2 Å into the Al₀.₂₅Ga₀.₇₅N from interface 1", "bonds_angstrom": {"H293": 1.752, "N98": 1.925, "N128": 1.927, "N101": 1.929, "N95": 2.0}, "iao_charge": 1.03, "Al 2p shift, eV": {"HSE06": -0.77, "r²SCAN": -0.75, "PBEsol": -0.74}, "parts_of_PBEsol's_shift_eV": {"initial_state": -0.64, "final_state": -0.1}, "change_eV": {"HSE06": -0.69, "r²SCAN": -0.67, "PBEsol": -0.66}, "parts_of_PBEsol's_change_eV": {"initial_state": -0.58, "final_state": -0.08}, "size_check_eV": 0.0}, {"atom": "Ga118", "which": "bonded to the added H", "place": "3.3 Å into the Al₀.₂₅Ga₀.₇₅N from interface 1", "bonds_angstrom": {"H293": 1.904, "N133": 1.928, "N102": 1.964, "N101": 1.974, "N104": 2.023}, "iao_charge": 0.84, "Ga 2p shift, eV": {"HSE06": -0.85, "r²SCAN": -0.85, "PBEsol": -0.8}, "parts_of_PBEsol's_shift_eV": {"initial_state": -0.83, "final_state": 0.03}, "change_eV": {"HSE06": -0.69, "r²SCAN": -0.69, "PBEsol": -0.66}, "parts_of_PBEsol's_change_eV": {"initial_state": -0.67, "final_state": 0.01}, "size_check_eV": 0.0}], "near_atoms_angstrom": {"H293": [0.0, 0.0, 0.0], "Al113": [-0.38, -1.6, -0.61], "Al116": [-1.19, 1.18, -0.62], "Ga118": [1.7, 0.54, -0.66], "N131": [-1.34, 1.33, 1.28], "N128": [-0.4, -1.83, 1.3], "N98": [-1.8, -0.5, -1.31], "N101": [1.38, -1.29, -1.34], "N133": [1.87, 0.61, 1.26], "N102": [0.45, 1.9, -1.31], "Ga146": [1.34, -1.16, 1.87], "Ga143": [-1.72, -0.51, 1.86], "Ga147": [0.46, 1.79, 1.86], "Ga83": [-1.76, -0.47, -3.22], "Ga110": [-3.52, -0.98, -0.63], "Ga86": [1.37, -1.24, -3.24], "Ga115": [2.7, -2.49, -0.69], "N130": [2.68, -2.48, 1.24]}, "PBEsol's initial-state changes of the near atoms' lines, with no hole, eV": {"Al113 2p": -0.58, "Al116 2p": -0.54, "Ga118 2p": -0.67, "N131 1s": -0.55, "N128 1s": -0.49, "N98 1s": -0.77, "N101 1s": -0.71, "N133 1s": -0.47, "N102 1s": -0.65, "Ga146 2p": -0.35, "Ga143 2p": -0.36, "Ga147 2p": -0.35, "Ga83 2p": -0.47, "Ga110 2p": -0.47, "Ga86 2p": -0.44, "Ga115 2p": -0.44}}], "agreement_of_the_functionals_on_the_changes": {"margin": 0.1, "all methods": {"on_each_atom's_sign": {"agree": 6, "disagree": 0}, "on_each_pair's_order": {"agree": 13, "disagree": 0, "too_close_to_tell": 2}}, "r²SCAN against HSE06": {"on_each_atom's_sign": {"agree": 6, "disagree": 0}, "on_each_pair's_order": {"agree": 13, "disagree": 0, "too_close_to_tell": 2}, "mean_difference": -0.00167, "mean_absolute_difference_as_percent_of_the_mean_size": 1.8, "mean_absolute_difference_in_changes_between_atoms_as_percent_of_their_mean_size": 2.0}, "PBEsol against HSE06": {"on_each_atom's_sign": {"agree": 6, "disagree": 0}, "on_each_pair's_order": {"agree": 13, "disagree": 0, "too_close_to_tell": 2}, "mean_difference": -0.0267, "mean_absolute_difference_as_percent_of_the_mean_size": 9.1, "mean_absolute_difference_in_changes_between_atoms_as_percent_of_their_mean_size": 9.5}}, "median minutes for one hole on 32 CPUs, with each functional starting from the last one's orbitals": {"PBEsol": 4.7, "r²SCAN": 5.7, "HSE06": 45.0}, "run_times": ["single points of the ground state in VASP, in PBEsol, then r²SCAN, then HSE06, 3 runs (292 to 293 atoms): 3,664 to 4,838 s each on 32 vCPUs (AMD EPYC).", "single points with a core hole in VASP, in PBEsol, then r²SCAN, then HSE06, 15 runs (292 to 293 atoms): 2,336 to 5,061 s each on 32 vCPUs (AMD EPYC, Intel Xeon)."]}